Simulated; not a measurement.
{"formula": "Ho3TaO7", "space_group": "C222_1", "property": "orbital make-up of the electronic states", "method": {"name": "r²SCAN, with Löwdin's projections of the states", "program": "our DFT code", "known_error": "In our tests on 61 crystals, our DFT code and VASP agreed within 0.05 eV on a centre and 1 point on a share nine times in ten, but another choice of orbitals often changes a share by 10 to 60% of itself, and typically moves a centre by 0.1 eV, or by 0.3 for an early metal's d and 0.7 for a metal's p."}, "notes": ["Our DFT code projects the states on free atoms' orbitals, made orthogonal by Löwdin's method, and our own script averages over energy, so counts and shares are approximate.", "A shell's centre is the mean energy of the middle 80% of its filled states, over all its element's atoms, and its marks are the means around their 10% and 90% points. Its count includes its share of the bonds, so a formally empty shell has one too.", "What a shell has below the lowest energy that is counted, as in the 2s bands of N, O and F, is left out, so its count can be short.", "Energies are from the valence-band top, and states are counted down to −12 eV. A shell may have gaps between its marks, so its centre is a mean and needn't be a level. Weight in a distant band can pull a mark far out, and the centre too.", "The shares of the highest filled and the lowest empty state are means over any states that are degenerate with them. Those within 0.3 eV can differ, since a flatter band nearby can outweigh that state.", "The rest of the states lies in shells that aren't named, such as most elements' outer s, or in no orbital, as between the atoms. Most metals' empty p shells aren't projected on, so their neighbours' counts and shares take in part of that weight.", "The d shell of Ho is wide enough to take in part of the neighbours' states, so its weight in the filled states can be too high.", "These states are calculated without spin–orbit coupling, which would split Ta 5d.", "The remaining notes are on the crystal's structure and ground state.", "Ho is calculated as trivalent, with its 4f electrons held in the core, so their moment and levels are left out. Its PAW file is pslibrary's, regenerated with an added f projector that was set by agreement with VASP.", "The gap in r²SCAN is usually too narrow, but the 4f levels that are left out, above all Pr's and Tb's, can really lie inside a wide gap, and make the real one narrower still.", "The ground state's values with spin–orbit coupling are our DFT code's without it, plus the changes that VASP finds in r²SCAN, since our DFT code can't add it with our PAW files that hold 4f electrons in the core."], "values": {"filled_shells": {"Ho 5d": {"electrons_per_atom": 1.2, "centre_eV": -2.59, "lower_mark_eV": -4.3, "upper_mark_eV": -1.1}, "Ta 5d": {"electrons_per_atom": 2.3, "centre_eV": -4.13, "lower_mark_eV": -5.4, "upper_mark_eV": -2.2}, "O 2p": {"electrons_per_atom": 4.9, "centre_eV": -2.19, "lower_mark_eV": -4.4, "upper_mark_eV": -0.6}}, "shares_within_0.3_eV_of_the_valence_band_top_percent": {"O 2p": 94, "Ho 5d": 3, "the rest": 3}, "shares_within_0.3_eV_of_the_conduction_band_bottom_percent": {"Ta 5d": 75, "O 2p": 15, "Ho 5d": 7, "the rest": 4}, "shares_of_the_highest_filled_state_percent": {"O 2p": 96, "Ho 5d": 1, "the rest": 2}, "shares_of_the_lowest_empty_state_percent": {"Ta 5d": 80, "O 2p": 11, "Ho 5d": 7, "the rest": 1}}, "structure": {"cell": {"a": 7.48, "b": 10.425, "c": 7.38}, "sites": [["Ho", "4a", 0.0354, 0, 0], ["Ho", "8c", 0.2322, 0.2679, 0.759], ["Ta", "4a", 0.5019, 0, 0], ["O", "4b", 0, 0.1292, 0.25], ["O", "4b", 0, 0.5699, 0.25], ["O", "4b", 0, 0.8607, 0.25], ["O", "8c", 0.1797, 0.371, 0.0448], ["O", "8c", 0.2063, 0.377, 0.4757]], "relaxed_in": "r²SCAN", "starting_structure": "a calculated one from the Materials Project"}, "ground_state": {"method": "r²SCAN", "program": "our DFT code", "energy_above_hull_meV_per_atom": 0, "magnetic_order_without_4f_moments": "none"}, "run_times": {"this_property": ["Our DFT code, r²SCAN single point with density of states (22 atoms, 4×4×4 k-mesh, 648-point k-mesh for the density of states): 65 s on 16 vCPUs (AMD EPYC)."]}}